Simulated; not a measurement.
{"formula": "Ni2BiAs", "space_group": "Pbcm", "property": "optical response and colour of a metal", "method": {"name": "r²SCAN", "program": "dft", "known_error": "In our tests on 21 metals, its reflectance near 633 nm missed the measured one by 4 percentage points in the median, but by 19 to 28 in copper, TiN and AuAl₂, and in an earlier test by 38 in VN."}, "notes": ["The spectrum is that of independent particles, without local fields or spin–orbit coupling. The free electrons' damping isn't calculated, but taken as 0.1 eV. The transitions between bands are smeared by 0.1 eV, and their lifetimes, which would smooth peaks and dips, are left out.", "A reflectance is a flat surface's at normal incidence, and the colour is that of its mirror reflection in daylight. They and ε are means over polarisations. The film is free-standing and has that mean ε, and the sunlight is AM1.5G. The sphere is far smaller than the wavelength, and a value for a range is a mean over photon energy. The dip is the lowest clear local minimum from 390 to 750 nm, and its place is only rough.", "The lowest plasmon is taken as the first energy at which ε₁ rises through zero with an ε₂ under 2, or under 5 if that zero is sharp. The strongest peak of energy loss can lie far higher. Over 8 eV ε₁ often grazes zero, so the plasmon can be many eV wide, and another zero could have counted. Its energy hasn't been tested against measurement."], "structure": {"cell": {"a": 7.6, "b": 6.726, "c": 5.215}, "sites": [["Ni", "4c", 0.0847, 0.25, 0], ["Ni", "4c", 0.6753, 0.25, 0], ["Bi", "4d", 0.3746, 0.0913, 0.25], ["As", "4d", 0.12, 0.5644, 0.25]], "relaxed_in": "r²SCAN", "starting_structure": "a calculated one from the Alexandria database"}, "values": {"unscreened_plasma_energy_of_free_electrons_eV": 4.91, "least_unscreened_plasma_energy_over_polarisations_eV": 4.68, "polarisation_of_plasmon_and_onset": "none, as they are those of the mean ε", "lowest_plasmon_eV": 17.77, "interband_onset_eV": null, "reflectance_percent": {"450 nm": 48, "550 nm": 57, "633 nm": 64, "650 nm": 66}, "permittivity_at_633_nm": {"ε1": -9.7, "ε2": 16}, "dip_in_reflectance": {"wavelength_nm": 450, "reflectance_percent": 48}, "interband_ε2": {"0.5 eV": 122, "0.75 eV": 60, "1 eV": 44, "1.25 eV": 31, "1.5 eV": 22, "2 eV": 15, "3 eV": 15, "5 eV": 7.6}, "plasmonic_quality_−ε1/ε2_at_633_nm": 0.61, "colour_CIELAB": {"L*": 80, "a*": 3, "b*": 9, "C*": 9}, "sunlight_absorbed_by_an_opaque_piece_percent": 32, "daylight_through_a_10_nm_film_percent": 29, "width_of_hyperbolic_range_eV": 0.0, "absorption_of_a_small_sphere_in_water_um2_per_um3": {"400 to 700 nm": 17, "700 to 1350 nm": 3.8}, "mean_interband_ε2_from_800_to_2500_nm": 49}, "ground_state": {"method": "r²SCAN", "program": "dft", "energy_above_hull_meV_per_atom": 68, "magnetic_order": "none"}, "notes_on_the_results": {"notes": ["The free electrons' plasma energy is 4.91 eV (5.0 along a, 5.0 along b and 4.7 along c). With the transitions between bands, the lowest plasmon lies at 17.77 eV, where the mean ε₁ rises through zero and ε₂, with the free electrons' part, is 0.62.", "The mean ε₂ of the transitions between bands is already over 1 at 0.3 eV, the lowest energy that is looked at, so no onset is given. A clear window, in which it stays under 1 just above the plasmon, is looked for only where the plasmon lies under 5 eV.", "At 633 nm, depending on the polarisation, it reflects 67% along a, 65% along b and 61% along c, a contrast of 6 points.", "The absorption of a small sphere of it in water has no strong, clear peak between 0.5 and 5 eV, but rises to 70 μm² per μm³ by 5 eV. The sphere's plasmon needs ε₁ near −3.5 and a small ε₂.", "From 2.48 eV to 3.68 eV, ε₁ is negative for one polarisation and positive for another. But to count as hyperbolic it has to be larger in size than ε₂ in both, and no such range is 0.05 eV wide. Within that stretch it comes nearest at 2.76 eV, where ε is −2.6 + 14i along a, −1.3 + 15i along b and 2.5 + 13i along c."]}, "run_times": {"this_property": ["r²SCAN single point with independent-particle optics (16 atoms, 240 k-points, 120-point k-mesh for the optics, 254 bands, k·p interpolation between the k-points): 2.1 min on 16 vCPUs (Intel Xeon)."]}}